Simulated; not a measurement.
{"formula": "HfTiO4", "space_group": "P2_12_12", "property": "quasiparticle band gap", "method": {"name": "G₀W₀ from r²SCAN with the DFT code's correction for the incomplete basis, without phonons or spin–orbit coupling, but for the values that name the coupling", "program": "The DFT code, with the basis correction from", "known_error": "In our tests on 28 compounds of Ti, V or Cr, G₀W₀ from r²SCAN with the basis correction and the self-energy's diagonal alone missed 9 measured band gaps by 0.3 eV on average (by 6% in the median) and by 0.9 at worst, and was too wide in 7 and too narrow in 2. It lay from 0.27 eV below to 2.61 eV above the 19 measured optical gaps, which excitons can lower, and differed from them by 32% in the median. Spin–orbit coupling was included in 24 of those tests."}, "notes": ["For the gap with spin–orbit coupling, each band edge is moved as the coupling moves it in r²SCAN.", "Excitons absorb light below this gap: by some tens of meV in a covalent semiconductor, by up to several tenths of an eV in an oxide, and by 1 to 4 eV where molecular ions or separate groups, such as NO₂⁻ or VO₄³⁻, hold them.", "Coordinates of k are in the reciprocal axes of the conventional cell."], "caution": "Some of these results are doubtful; see the notes after them.", "structure": {"cell": {"a": 4.707, "b": 5.083, "c": 5.635}, "sites": [["Hf", "2a", 0, 0, 0.0805], ["Ti", "2b", 0, 0.5, 0.4276], ["O", "4c", 0.2192, 0.3393, 0.147], ["O", "4c", 0.2358, 0.8246, 0.3748]], "relaxed_in": "r²SCAN", "starting_structure": "a calculated one from the Materials Project"}, "values": {"band_gap_eV": 4.32, "gap_type": "direct, or nearly so", "valence_top_at": "Γ", "conduction_bottom_at": "Γ", "least_direct_gap_eV": 4.32, "numerical_error_eV": 0.25, "quasiparticle_weight_at_valence_top": 0.74, "quasiparticle_weight_at_conduction_bottom": 0.73, "gap_between_the_same_states_in_r²SCAN_eV": 3.15, "gap_between_the_same_states_with_bare_exchange_eV": 16.0, "band_gap_with_spin_orbit_eV": 4.32, "least_direct_gap_with_spin_orbit_eV": 4.32}, "measured": ["Measured on HfTiO4 (orthorhombic, Pbcn): optical gap 3.42 eV (film, as deposited, indirect allowed transition, XPS Hf:Ti 0.48:0.52, optical absorption).", "Measured on HfTiO4 (orthorhombic, Pbcn): optical gap 3.42 eV (nanostructure, nanocrystalline sputtered film, allowed indirect transition, optical transmission)."], "ground_state": {"method": "r²SCAN", "program": "dft", "energy_above_hull_meV_per_atom": 44, "band_gap_eV": 3.1, "band_gap_with_spin_orbit_eV": 3.1, "magnetic_order": "none"}, "notes_on_the_results": {"notes": ["Other k-points, in another valley or along a flat band, lie so near an edge in energy that whether the gap is direct is too close to tell. Taken at face value, the conduction band is 0.03 eV higher at a point near k = (0, 0, 0.3) than at Γ.", "In r²SCAN, G₀W₀'s two edge states lie 0.05 eV farther apart than r²SCAN's own band edges.", "On 32 k-points, with the screening and the empty bands cut off at 100 eV, G₀W₀'s gap is an unconverged 4.47 eV between the final edge states. Extrapolating the mesh, from 16 and 32 points, changes that by −0.02 eV. The DFT code's own correction for the incomplete basis, taken from two further runs on that finer mesh, one without it and one with it and with the program's own choice of bands and screening cutoff, changes it by −0.13 eV. The numerical error is about ±0.25 eV, mostly from the basis. The basis's share of that error isn't measured for this crystal, but is taken as 40% of the correction, and at least 0.25 eV.", "The compact d levels of Ti converge very slowly with the basis in GW, so where they form a band edge, the gap rests on the DFT code's correction for that basis, and may be off by a few tenths of an eV. Its accuracy isn't established for Ti, where the error may be larger.", "Spin–orbit coupling changes r²SCAN's gap by under 0.02 eV.", "As is usual, this G₀W₀ takes only the self-energy's diagonal, and linearises the quasiparticle equation. The weights Z are from the runs without the basis correction.", "The DFT code gives the quasiparticle levels and their correction for the basis, and our own scripts extrapolate them in k-points and interpolate them onto a denser mesh of k-points.", "The remaining notes are on the crystal's structure and ground state.", "Another structure of this formula, one from the Materials Project in space group P1, lies 15 meV per atom below the crystal."]}, "run_times": {"this_property": ["G₀W₀@r²SCAN quasiparticle energies with their ground state, 2 runs (12 atoms, 368 bands, 100 eV screening cutoff): 25 s (16 k-points) and 59 s (32 k-points) on 4 vCPUs (AMD EPYC).", "r²SCAN single point with band energies (12 atoms, 72 k-points, bands at 7 k-points): 30 s on 4 vCPUs (AMD EPYC 7R43).", "G₀W₀@r²SCAN quasiparticle energies without the basis correction, with their ground state (12 atoms, 32 k-points, 368 bands, 100 eV screening cutoff): 61 s on 4 vCPUs (Intel Xeon).", "G₀W₀@r²SCAN quasiparticle energies with the basis correction, with their ground state (12 atoms, 32 k-points, 295 bands, 101 eV screening cutoff): 93 s on 4 vCPUs (Intel Xeon).", "r²SCAN+SOC single point with band energies (12 atoms, 72 k-points, with a search for the band edges over many further k-points): 9 s on 16 vCPUs (AMD EPYC).", "Together these used 20 vCPU-minutes."]}}